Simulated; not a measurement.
{"formula": "ZrNi4Zn", "space_group": "F-43m", "property": "surface energy and work function", "of": {"face": "(1 1 0)", "terminations": ["2 Ni, with ZrNi2Zn at 1.19 Å beneath it as cut", "ZrNi2Zn, with 2 Ni at 1.19 Å beneath it as cut"]}, "method": {"name": "r²SCAN on a slab", "program": "dft", "known_error": "In our r²SCAN tests, work functions were 0.2 eV too low on average and up to 0.7 (37 faces of 16 crystals), and five elements' mean surface energies within 21% of measurement; compounds' are untested."}, "notes": ["The slab has no spin, so any moment that Ni would take up at the face is left out.", "The surface stress is rough: in our test on one face of a metal, it went from 0.8 to 1.9 N/m with the mesh and the thickness.", "The cut breaks 22.0 Ni–Zn (2.78 Å), 22.0 Zr–Ni (2.78 Å), 18.8 Ni–Ni (2.35 to 2.39 Å) and 6.3 Zr–Zn (2.91 Å) bonds per nm², for the two new faces together.", "The slab's two sides differ, so its energy and stress are their means, and any pair of numbers is in the order of the terminations.", "The slab is bare and stoichiometric. A learned potential (PET-OMat) chose its cut and starting positions, from which r²SCAN relaxed it, with its middle held. A reconstruction may have been missed, and no other thickness was tried."], "values": {"mean_surface_energy_J_per_m2": 2.26, "work_function_eV": [4.28, 4.0], "mean_tensile_surface_stress_averaged_over_directions_N_per_m": 1.9, "outer_atoms_move_out_from_slab_middle_A": [{"Ni": -0.12}, {"Zr": -0.2, "Ni": -0.19, "Zn": -0.15}]}, "structure": {"cell": {"a": 6.711}, "sites": [["Zr", "4a", 0, 0, 0], ["Ni", "16e", 0.6241, 0.6241, 0.6241], ["Zn", "4c", 0.25, 0.25, 0.25]], "relaxed_in": "r²SCAN", "starting_structure": "a calculated one from the Materials Project", "slab": {"atoms": 30, "thickness_A": 11.9, "surface_cell": {"a": 4.75, "b": 6.71, "gamma": 90.0}}}, "ground_state": {"method": "r²SCAN", "program": "dft", "energy_above_hull_meV_per_atom": 0, "magnetic_order": "none"}, "notes_on_the_results": {"notes": ["Another cut of this face gives 2.27 J/m²."]}, "run_times": {"this_property": ["The learned potential PET-OMat, first guess at the structure, which DFT may not use (6 atoms): 10 s on 4 vCPUs (AMD EPYC).", "The learned potential PET-OMat, screening and relaxations of candidate slabs, 3 runs (at most 112 atoms): from 41 s (1 face) to 3.9 min (7 faces) on 16 vCPUs (AMD EPYC), summing to 6.1 min.", "r²SCAN relaxation in a fixed cell, 6 runs (cell with vacuum): from 22 s (24 atoms, 64 k-points, 5 steps) to 1.9 min (48 atoms, 40 k-points, 4 steps) on 16 vCPUs (AMD EPYC), summing to 6.0 min.", "r²SCAN single point, 8 runs: from 23 s (24 atoms, 144 k-points, cell with vacuum) to 2.1 min (60 atoms, 81 k-points, cell with vacuum) on 16 vCPUs (AMD EPYC), summing to 9.3 min.", "r²SCAN single point, 3 runs (6 atoms): from 60 s (2,448 k-points) to 2.4 min (3,024 k-points) on 4 vCPUs (AMD EPYC), summing to 4.7 min.", "Together these used 6.0 vCPU-hours.", "These runs were for 6 cuts of its faces together."]}}